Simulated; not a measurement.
{"material": "amorphous Si₄₀B₃₃Al₂₇ oxide", "family": "silicate glasses and oxynitrides", "design": {"base": "Si", "second": "Al", "second_percent": 27, "third": "B", "third_percent": 33, "fourth": null, "fourth_percent": 0, "nitrogen": 0}, "nominal_atomic_percent": {"Al": 10.0, "B": 12.22, "O": 62.96, "Si": 14.81}, "method": "One cell of this glass, which learned potentials quenched from the melt and DFT then relaxed. One cell's values scatter about the glass's. Springs kept the hot anions from pairing. So fast a quench leaves more disorder than a real glass has, and the composition may really crystallise or unmix. VASP then calculated the cells in r²SCAN+rVV10 at one k-point, without spin. A cell counts as relaxed if no force is over 0.15 eV/Å. A learned potential proposes how the ions follow a strain or a field, and directions in which it slides are pinned. That can leave one cell's modulus a fifth too high. The moduli are Voigt's averages, an upper bound. Neighbours are counted within 1.32 times the cation's usual distance to its three nearest anions, and their means are over the cations. The mean bond length averages each kind of bond's median. The formation energy is from the elements' crystals and molecules, whose runs had their own cutoff and k-meshes, with no correction. The electrons' responses are plain r²SCAN's. The spectrum is of independent electrons on a finer mesh, with the empty bands raised by HSE06's shift. Tauc's line is fitted where α is 30,000 to 200,000 per cm, and no gap is given where it ends well below the cells' lowest transitions. The index is at 633 nm, from ε∞ in a finite field, with that spectrum's dispersion.", "check_against_measurements": {"summary": "Against measurements on dense films and bulk glasses of oxides and oxynitrides, this method's mean error, and its root-mean-square error in a change, were: density 1% low and 5% (45 cases); Young's modulus 18% low and 21% (29 cases); index 1% high and 3% (34 cases); dielectric constant κ 3% low and 37% (76 cases); Tauc gap 13% low and 23% (31 cases, and 1 with no value). Over amorphous materials of all sorts, they were 1% high and 2% for 50 bond lengths, and 1% high and 13% for 53 coordination numbers. No formation energy or thermal conductivity was compared.", "properties": {"density": {"bar": "met", "least_change_taken_as_resolved": "12%"}, "Young's modulus": {"bar": "missed, with an error in a change of 21% (23% among films), against a bar of 11% and 64% for predicting no change", "least_change_taken_as_resolved": "26%"}, "refractive index": {"bar": "missed, with an error in a change of 4.1% among films, against a bar of 3.5% and 19% for predicting no change", "least_change_taken_as_resolved": "7%"}, "dielectric constant κ": {"bar": "missed, with an error in a change of 37% (45% among films), against a bar of 15% and 90% for predicting no change", "least_change_taken_as_resolved": "57%"}, "Tauc gap": {"bar": "missed, with an error in a change of 23%, against a bar of 9% and 39% for predicting no change", "least_change_taken_as_resolved": "26%"}, "mean bond length": {"bar": "missed, with an error in a change of 2.7% among films, against a bar of 2% and 22% for predicting no change", "least_change_taken_as_resolved": "4%"}, "mean coordination number": {"bar": "missed, with an error in a change of 13% (15% among films), against a bar of 10% and 69% for predicting no change", "least_change_taken_as_resolved": "17%"}}}, "atoms_in_the_cell": {"Al": 10, "B": 12, "O": 63, "Si": 15}, "density_g_per_cm3": 2.232, "youngs_modulus_gpa": 56.798, "mean_coordination": 3.703, "mean_bond_length_angstrom": 1.59, "formation_energy_ev_per_atom": -2.832, "bulk_modulus_gpa": 34.19, "shear_modulus_gpa": 23.218, "failures": [], "structure_from_the_learned_potential": {"cubic_cell_side_angstrom": 11.107, "positions_angstrom": {"Al": [[3.531, 9.76, 6.477], [3.705, 5.219, 3.764], [10.219, 10.759, 9.454], [5.648, 1.306, 0.946], [2.755, 0.405, 0.67], [7.937, 7.836, 1.05], [7.223, 9.86, 3.345], [10.405, 4.117, 1.274], [5.682, 2.989, 3.733], [3.645, 2.587, 10.422]], "B": [[0.843, 1.422, 3.585], [5.498, 7.3, 0.675], [2.714, 10.764, 3.801], [7.573, 9.347, 5.504], [6.218, 9.296, 7.409], [6.593, 9.032, 9.916], [8.924, 1.401, 7.885], [6.038, 4.969, 8.03], [10.088, 7.82, 8.529], [3.692, 2.809, 2.022], [0.263, 10.939, 1.74], [4.79, 4.596, 6.02]], "O": [[1.111, 11.012, 0.696], [0.321, 2.505, 4.248], [7.099, 10.217, 10.348], [2.052, 0.871, 3.913], [2.808, 10.971, 7.502], [0.233, 4.497, 8.697], [6.692, 6.734, 1.642], [4.765, 6.296, 0.09], [9.085, 0.122, 8.252], [3.354, 4.249, 10.07], [5.853, 4.725, 9.346], [5.505, 4.123, 7.064], [4.53, 10.943, 0.741], [9.544, 2.443, 8.57], [9.563, 3.278, 2.468], [3.473, 4.013, 2.477], [2.122, 5.822, 3.968], [4.749, 8.341, 1.289], [7.625, 8.545, 4.432], [10.839, 6.978, 7.777], [9.942, 3.871, 10.777], [6.479, 1.913, 4.76], [0.464, 5.166, 1.911], [3.017, 10.321, 2.457], [5.117, 6.219, 3.528], [7.576, 10.705, 4.999], [10.738, 8.844, 9.282], [2.888, 0.967, 9.984], [1.447, 6.844, 9.551], [10.593, 5.837, 4.302], [0.094, 0.931, 2.556], [6.723, 6.082, 7.611], [5.284, 2.278, 10.732], [5.259, 9.824, 6.673], [9.058, 1.429, 4.34], [7.288, 0.845, 1.256], [3.141, 10.057, 4.809], [4.822, 2.047, 2.443], [10.67, 9.819, 2.099], [3.064, 8.128, 6.872], [0.565, 7.603, 2.864], [6.512, 4.14, 2.751], [4.577, 3.919, 4.837], [2.923, 2.183, 1.034], [8.86, 6.212, 6.223], [8.095, 1.676, 6.822], [9.144, 3.886, 4.994], [8.799, 4.962, 8.623], [5.584, 10.176, 3.051], [7.456, 9.058, 6.813], [0.595, 0.324, 8.969], [1.982, 5.714, 7.22], [6.047, 8.862, 8.716], [8.761, 7.592, 8.586], [9.482, 10.903, 11.031], [4.063, 6.397, 8.637], [4.194, 5.832, 6.026], [7.892, 9.527, 1.691], [2.244, 9.503, 9.62], [6.666, 7.955, 10.842], [9.61, 7.532, 1.088], [7.956, 5.979, 3.767], [0.934, 8.311, 0.443]], "Si": [[6.539, 5.722, 2.998], [7.787, 1.239, 5.314], [0.716, 6.037, 3.265], [0.861, 5.926, 8.323], [10.952, 8.29, 1.625], [4.522, 9.786, 1.945], [9.113, 5.504, 4.801], [4.458, 5.41, 9.874], [8.318, 6.216, 7.728], [3.342, 6.617, 7.196], [1.178, 8.369, 9.994], [8.008, 10.751, 0.495], [9.89, 3.899, 9.173], [2.129, 11.025, 8.919], [9.824, 2.806, 3.973]]}}, "structure_relaxed_by_dft": {"cubic_cell_side_angstrom": 11.08, "positions_angstrom": {"Al": [[3.527, 9.721, 6.418], [3.706, 5.189, 3.774], [10.212, 10.738, 9.448], [5.643, 1.299, 0.932], [2.747, 0.392, 0.648], [7.935, 7.795, 1.046], [7.201, 9.826, 3.337], [10.354, 4.145, 1.29], [5.671, 2.946, 3.719], [3.637, 2.571, 10.375]], "B": [[0.837, 1.447, 3.55], [5.495, 7.268, 0.674], [2.698, 10.742, 3.763], [7.539, 9.283, 5.488], [6.194, 9.264, 7.388], [6.575, 9.006, 9.897], [8.87, 1.389, 7.903], [6.037, 4.966, 8.013], [10.065, 7.822, 8.519], [3.682, 2.796, 2.011], [0.247, 10.938, 1.706], [4.801, 4.557, 6.007]], "O": [[1.094, 11.007, 0.658], [0.329, 2.535, 4.219], [7.105, 10.179, 10.338], [2.035, 0.873, 3.889], [2.82, 10.931, 7.447], [0.187, 4.492, 8.665], [6.686, 6.695, 1.636], [4.745, 6.269, 0.099], [9.044, 0.108, 8.272], [3.324, 4.231, 10.027], [5.83, 4.718, 9.327], [5.552, 4.105, 7.034], [4.535, 10.91, 0.703], [9.472, 2.437, 8.598], [9.507, 3.311, 2.484], [3.466, 3.997, 2.477], [2.131, 5.8, 3.989], [4.75, 8.313, 1.299], [7.536, 8.48, 4.409], [10.812, 6.985, 7.757], [9.88, 3.925, 10.771], [6.471, 1.86, 4.728], [0.461, 5.166, 1.93], [3.003, 10.318, 2.405], [5.112, 6.199, 3.537], [7.612, 10.645, 4.976], [10.72, 8.832, 9.288], [2.893, 0.956, 9.934], [1.435, 6.819, 9.535], [10.576, 5.85, 4.322], [0.085, 0.966, 2.516], [6.677, 6.114, 7.61], [5.277, 2.279, 10.698], [5.251, 9.79, 6.624], [9.06, 1.433, 4.346], [7.276, 0.841, 1.266], [3.12, 10.009, 4.754], [4.815, 2.024, 2.423], [10.659, 9.805, 2.099], [3.052, 8.096, 6.824], [0.586, 7.603, 2.887], [6.487, 4.114, 2.747], [4.576, 3.874, 4.824], [2.921, 2.167, 1.014], [8.817, 6.241, 6.216], [8.066, 1.653, 6.815], [9.134, 3.892, 5.028], [8.734, 4.966, 8.598], [5.572, 10.185, 3.03], [7.439, 9.008, 6.803], [0.601, 0.313, 8.905], [1.965, 5.686, 7.202], [6.008, 8.866, 8.703], [8.737, 7.597, 8.592], [9.484, 10.886, 11.028], [4.041, 6.387, 8.613], [4.176, 5.779, 6.012], [7.882, 9.488, 1.696], [2.26, 9.475, 9.584], [6.652, 7.923, 10.819], [9.612, 7.507, 1.085], [7.953, 5.953, 3.749], [0.973, 8.297, 0.461]], "Si": [[6.53, 5.699, 2.996], [7.782, 1.208, 5.306], [0.729, 6.035, 3.285], [0.843, 5.91, 8.3], [10.951, 8.275, 1.635], [4.519, 9.769, 1.923], [9.097, 5.51, 4.813], [4.431, 5.396, 9.851], [8.272, 6.239, 7.72], [3.326, 6.588, 7.166], [1.187, 8.35, 9.978], [8.007, 10.721, 0.509], [9.819, 3.904, 9.164], [2.14, 10.994, 8.864], [9.798, 2.825, 3.983]]}}, "run_times": ["melt and quench on the learned potential PET-MAD-S 1.6 (with VASP's single points, to correct its pressure), 5 runs (97 to 100 atoms): 4,024 to 6,864 s each on 4 vCPUs (AMD EPYC, Intel Xeon).", "r²SCAN+rVV10 relaxation in VASP, 6 runs (97 to 100 atoms): 251 to 641 s each on 16 vCPUs (AMD EPYC, Intel Xeon).", "r²SCAN response to a field in VASP, 4 runs (97 to 100 atoms): 545 to 1,425 s each on 16 vCPUs (AMD EPYC, Intel Xeon).", "r²SCAN response to a field in VASP (again, by damped steps, as the Born charges had missed their sum rule), 2 runs (100 atoms): 1,688 to 1,751 s each on 16 vCPUs (AMD EPYC).", "r²SCAN+rVV10 force constants in VASP, 4 runs (97 to 100 atoms): 462 to 687 s each on 16 vCPUs (AMD EPYC).", "r²SCAN+rVV10 elastic constants in VASP, 6 runs (97 to 100 atoms): 679 to 1,409 s each on 16 vCPUs (AMD EPYC, Intel Xeon).", "HSE06 levels in VASP, 4 runs (97 to 100 atoms): 97 to 196 s each on 16 vCPUs (AMD EPYC, Intel Xeon).", "r²SCAN optical spectrum in VASP, 4 runs (97 to 100 atoms): 419 to 1,190 s each on 16 vCPUs (AMD EPYC).", "melt and quench on the learned potential PET-MAD-S 1.6 (97 atoms): 5,557 s on 4 vCPUs (AMD EPYC)."]}